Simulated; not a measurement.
{"formula": "BaMg2Si2", "space_group": "I4/mmm", "property": "Seebeck coefficient against doping and temperature", "of": {"carriers": "electrons"}, "method": {"name": "Boltzmann equation at a constant relaxation time, on HSE06's bands with spin–orbit coupling, as our own script fitted them to its levels and r²SCAN's", "program": "The DFT code and BoltzTraP2 26.3.1", "known_error": "In our tests on five undoped semimetals at 300 K, it had the wrong sign in two, and missed the measured coefficients by 8 to 79 μV/K, while it gave another, Fe₂VAl, a false gap of about 1 eV. In later tests with the DFT code on ScAs and WSi₂, whose bands overlap by over 1 eV, it had the right signs, and missed their small coefficients by up to 7 μV/K. Our only test on a doped crystal whose bands overlap by over 0.1 eV in r²SCAN was Cu₃SbSe₄, which is really a semiconductor, and there it missed measured coefficients by up to 370 μV/K."}, "notes": ["BoltzTraP2 interpolated the bands from 737 k-points that symmetry leaves distinct, and misses further points near the edges by about 3 meV.", "Each mass is that of one parabolic band with as many electrons and the same conductivity or Seebeck coefficient. Those are of the electrons alone, and count the undoped crystal's own among them.", "The values without an axis are for grains of all orientations side by side.", "While one sign of carrier conducts, the coefficient depends on how the relaxation time changes with energy, and not on its length. The second set of values has scattering in proportion to the density of states, which in doped crystals missed measurements by more, nearly always falling short, and sometimes had the wrong sign. Among undoped semimetals it had the measured sign in CoSi, NbP, NbAs, TaAs and ScAs, but on r²SCAN's bands not in Fe₂VAl.", "Doping only moves the Fermi level in the static crystal's bands, which is crude at 10²¹ per cm³. Phonon drag and polarons are left out, and whether the crystal can be so doped or so heated isn't calculated."], "caution": "Some of these results are doubtful; see the notes after them.", "structure": {"cell": {"a": 4.652, "c": 11.024}, "sites": [["Ba", "2a", 0, 0, 0], ["Mg", "4d", 0, 0.5, 0.25], ["Si", "4e", 0, 0, 0.3878]], "relaxed_in": "r²SCAN", "starting_structure": "a measured one from the Crystallography Open Database"}, "values": {"net_doping_per_cm3": [1e+18, 1e+19, 1e+20, 1e+21], "seebeck_coefficient_microvolt_per_K": {"300 K": [5, 5, 4, -16], "600 K": [8, 8, 5, -37], "900 K": [4, 4, -1, -53]}, "seebeck_coefficient_with_scattering_by_density_of_states_microvolt_per_K": {"300 K": [8, 8, 8, 1], "600 K": [10, 10, 9, 5], "900 K": [12, 12, 11, 7]}, "seebeck_coefficient_by_axis_microvolt_per_K": {"a": {"300 K": [2, 2, 1, -10], "600 K": [5, 5, 3, -18], "900 K": [8, 7, 4, -20]}, "c": {"300 K": [15, 15, 14, -37], "600 K": [18, 18, 13, -94], "900 K": [-7, -8, -18, -128]}}, "conductivity_over_relaxation_time_1e18_per_ohm_m_s": {"300 K": [76, 76, 75, 81], "600 K": [78, 78, 78, 87], "900 K": [84, 84, 83, 96]}, "conductivity_over_relaxation_time_by_axis_1e18_per_ohm_m_s": {"a": {"300 K": [88, 88, 88, 96], "600 K": [91, 91, 90, 98], "900 K": [95, 95, 95, 100]}, "c": {"300 K": [51, 51, 49, 50], "600 K": [54, 54, 52, 65], "900 K": [61, 61, 61, 86]}}, "undoped_seebeck_coefficient_microvolt_per_K": {"300 K": 5, "600 K": 8, "900 K": 4}, "undoped_seebeck_coefficient_with_scattering_by_density_of_states_microvolt_per_K": {"300 K": 8, "600 K": 10, "900 K": 12}, "undoped_seebeck_coefficient_by_axis_microvolt_per_K": {"a": {"300 K": 2, "600 K": 5, "900 K": 8}, "c": {"300 K": 15, "600 K": 18, "900 K": -7}}, "undoped_conductivity_over_relaxation_time_1e18_per_ohm_m_s": {"300 K": 76, "600 K": 78, "900 K": 84}, "undoped_conductivity_over_relaxation_time_by_axis_1e18_per_ohm_m_s": {"a": {"300 K": 88, "600 K": 91, "900 K": 95}, "c": {"300 K": 51, "600 K": 54, "900 K": 61}}, "undoped_carriers_of_each_sign_per_cm3": {"300 K": 3.6e+20, "600 K": 3.9e+20, "900 K": 4.6e+20}, "fermi_level_above_the_conduction_band_bottom_eV": {"300 K": [0.37, 0.38, 0.39, 0.56], "600 K": [0.37, 0.38, 0.39, 0.55], "900 K": [0.37, 0.37, 0.39, 0.54]}, "conductivity_mass_in_electron_masses": {"300 K": [0.29, 0.29, 0.3, 0.4], "600 K": [0.31, 0.31, 0.32, 0.4], "900 K": [0.34, 0.34, 0.34, 0.4]}, "seebeck_mass_in_electron_masses": {"300 K": [0.67, 0.67, 0.67, 0.96], "600 K": [0.7, 0.7, 0.72, 1.1], "900 K": [0.83, 0.83, 0.86, 1.3]}, "highest_power_factor_over_relaxation_time_1e10_W_per_m_K2_s": {"300 K": 2.0, "600 K": 12, "900 K": 27}, "doping_at_that_power_factor_per_cm3": {"300 K": 1e+21, "600 K": 1e+21, "900 K": 1e+21}, "seebeck_coefficient_at_that_power_factor_microvolt_per_K": {"300 K": -16, "600 K": -37, "900 K": -53}, "overlap_of_these_bands_eV": 0.63}, "ground_state": {"method": "r²SCAN", "program": "dft", "energy_above_hull_meV_per_atom": 0, "magnetic_order": "none"}, "notes_on_the_results": {"notes": ["The bands are r²SCAN's, corrected by a fit to HSE06's own levels at 80 k-points. Near the edges the fit misses a point that is left out of it by about 10 meV, on average.", "The bands have an overlap of 0.63 eV, against an overlap of 0.60 eV in r²SCAN with spin–orbit coupling. A narrow gap or an overlap can change much with the method, and these results with it.", "Within 0.3 eV of their bottom, the conduction bands have minima at a point near k = (0, 0, 0.55) (2 valleys). Here k is in the reciprocal axes of the conventional cell. Valleys with a barrier of under 15 meV between them count as one.", "If the real crystal has a gap, even HSE06 may leave it too narrow or closed, since the structure was relaxed without one, which can move the bonds that set it.", "The undoped crystal's own electrons and holes change the coefficient by 10 μV/K or more up to 10²¹ per cm³ at 300 K, up to 10²¹ at 600 K and up to 10²¹ at 900 K, and the second set's often at heavier doping and lower temperature too. Those values, of which some even have their sign reversed, hang on the overlap, and on giving electrons and holes the same relaxation time.", "The undoped values hang on the overlap, and the coefficient above all on the assumption that electrons and holes have the same relaxation time.", "The highest power factor is sought among the dopings of 10¹⁷ to 10²¹ per cm³ that give the coefficient the carriers' own sign, and leave the Fermi level within 0.5 eV of the overlap. At 300, 600 and 900 K it is still rising at one of those limits. At 300, 600 and 900 K its coefficient is under 100 μV/K in size, so the carriers' own conduction of heat would leave a poor thermoelectric.", "The remaining notes are on the crystal's structure and ground state.", "Learned potentials relaxed some other structures of this formula and put them higher, and DFT didn't calculate them, so one may still be lower."]}, "run_times": {"this_property": ["r²SCAN+SOC single point with band energies, 8 runs (5 atoms, 512 k-points): from 6 s (bands at 4 k-points) to 22 s (bands at 258 k-points) on 16 vCPUs (AMD EPYC), summing to 1.7 min.", "Gaussian-process model of a hybrid's correction to the bands, 4 runs: 1 to 2 s each on 4 vCPUs, summing to 6 s.", "HSE06+SOC single point with band energies, 3 runs (5 atoms, 75 k-points, light settings): from 3.9 min (bands at 20 k-points) to 5.7 min (bands at 28 k-points) on 16 vCPUs (AMD EPYC), summing to 14 min.", "BoltzTraP2, band interpolation and Boltzmann transport (5 atoms, 5 bands, 737 irreducible k-points): 24 s on 4 vCPUs (AMD EPYC).", "BoltzTraP2, band interpolation and search for valleys (5 atoms, 5 bands, 737 irreducible k-points): 21 s on 4 vCPUs (AMD EPYC).", "Together these used 4.1 vCPU-hours."]}}